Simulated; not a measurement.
{"formula": "Y12Co5Sb", "space_group": "Immm", "property": "electric field gradients and quadrupole couplings", "method": {"name": "r²SCAN", "program": "dft", "known_error": "In our tests on 74 crystals, none a known magnet or with a U, 83 quadrupole couplings lay typically 10% from the measured ones, but small ones can be far off, and in four salts with nearly degenerate d orbitals Fe's Mössbauer splittings were mostly 1.6 to 3 times too large."}, "notes": ["The gradients are for atoms at rest. Vzz is the tensor's principal value of largest size. A coupling is the size of eQVzz/h, for the isotope's tabulated quadrupole moment Q (Stone, IAEA, INDC(NDS)-0833, 2021). A site's number counts its element's sites in the structure's order.", "Spin–orbit coupling is left out, which can move the gradients at and beside Sb. In our tests it moved some heavy elements' by next to nothing, and Bi's in Bi₂Se₃ by over half.", "The gradients are those of the magnetic state, whose order, uneven filling of the orbitals or slight distortion can give a site a gradient or an asymmetry that the structure's symmetry forbids. Where it makes a site's atoms differ, the largest is given. An NQR line leaves out the hyperfine field of that order, which would split it.", "The remaining notes are on the crystal's structure and ground state.", "r²SCAN can give a metal moments that are too large, or that the real one lacks, and can choose the wrong order."], "caution": "Some of these results are doubtful; see the notes after them.", "structure": {"cell": {"a": 9.442, "b": 9.561, "c": 9.92}, "sites": [["Y", "8l", 0, 0.198, 0.2104], ["Y", "8m", 0.3052, 0, 0.3131], ["Y", "8n", 0.2878, 0.1821, 0], ["Co", "2a", 0, 0, 0], ["Co", "4g", 0, 0.3822, 0], ["Co", "4j", 0.5, 0, 0.109], ["Sb", "2c", 0.5, 0.5, 0]], "relaxed_in": "r²SCAN", "starting_structure": "a calculated one from the Alexandria database"}, "values": {"sites": {"Y1": {"Vzz_1e21_V_per_m2": -4.69, "asymmetry": 0.54}, "Y2": {"Vzz_1e21_V_per_m2": -3.94, "asymmetry": 0.28}, "Y3": {"Vzz_1e21_V_per_m2": -7.41, "asymmetry": 0.28}, "Co1": {"Vzz_1e21_V_per_m2": -4.34, "asymmetry": 0.04, "isotope": "59Co", "quadrupole_coupling_size_MHz": 44.0, "highest_NQR_line_MHz": 9.44}, "Co2": {"Vzz_1e21_V_per_m2": -3.89, "asymmetry": 0.17, "isotope": "59Co", "quadrupole_coupling_size_MHz": 39.5, "highest_NQR_line_MHz": 8.44}, "Co3": {"Vzz_1e21_V_per_m2": -6.08, "asymmetry": 0.84, "isotope": "59Co", "quadrupole_coupling_size_MHz": 61.8, "highest_NQR_line_MHz": 12.2}, "Sb": {"Vzz_1e21_V_per_m2": 3.15, "asymmetry": 0.4, "Vzz_axis": "along b", "isotope": "121Sb", "quadrupole_coupling_size_MHz": 41.3, "highest_NQR_line_MHz": 12.0}}}, "ground_state": {"method": "r²SCAN", "program": "dft", "energy_above_hull_meV_per_atom": 0, "magnetic_order": "antiferromagnetic", "kind_of_order_is_decided_in_this_method": false}, "notes_on_the_results": {"notes": ["By Löwdin's projections, Sb's p orbital along the axis of Vzz holds 1.34 electrons, and the two across it 1.33 each on average. These counts move charge from anions to cations, so they compare only between sites with like neighbours, and to about 0.03 electron. In our tests an imbalance of under 0.2 electron followed the gradient poorly.", "At Y1, Y2, Y3, Co1, Co2 and Co3, a coarser mesh of k-points may change the gradient by up to a quarter, or by 0.04 × 10²¹ V/m² where it is small.", "Where the asymmetry is near 1, Vzz's sign and axis say little.", "The remaining notes are on the crystal's structure and ground state.", "The magnetic order is undecided, since the lowest states are too close to rank with confidence."]}, "run_times": {"this_property": ["r²SCAN single point with electric field gradients, 2 runs (36 atoms, spin-polarised): 3.8 min (54 k-points) and 7.3 min (108 k-points) on 16 vCPUs (AMD EPYC).", "r²SCAN single point (36 atoms, 96 k-points, spin-polarised): 5.1 min on 16 vCPUs (AMD EPYC).", "Together these used 4.3 vCPU-hours."]}}